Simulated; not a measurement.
{"formula": "Mo8Ga40C", "space_group": "R-3", "property": "electric field gradients and quadrupole couplings", "method": {"name": "r²SCAN", "program": "dft", "known_error": "In our tests on 74 crystals, 83 quadrupole couplings of various elements lay typically 10% from the measured ones, and within 25% four times in five, though small ones can be far off."}, "notes": ["The gradients are for atoms at rest. Vzz is the tensor's principal value of largest size. A coupling is the size of eQVzz/h, for the isotope's tabulated quadrupole moment Q (Stone, IAEA, INDC(NDS)-0833, 2021). A site's number counts its element's sites in the structure's order."], "caution": "Some of these results are doubtful; see the notes after them.", "structure": {"cell": {"a": 13.865, "c": 15.146}, "sites": [["Mo", "6c", 0, 0, 0.29], ["Mo", "18f", 0.0179, 0.3137, 0.0968], ["Ga", "3a", 0, 0, 0], ["Ga", "9d", 0.5, 0, 0.5], ["Ga", "18f", -0.0007, 0.8169, 0.2831], ["Ga", "18f", 0.0079, 0.3199, 0.2674], ["Ga", "18f", 0.0107, 0.1307, 0.1626], ["Ga", "18f", 0.0149, 0.8714, 0.5915], ["Ga", "18f", 0.0165, 0.4842, 0.1606], ["Ga", "18f", 0.0966, 0.5579, 0.6673], ["C", "3b", 0, 0, 0.5]], "relaxed_in": "r²SCAN", "starting_structure": "a calculated one from the Materials Project"}, "values": {"sites": {"Mo1": {"Vzz_1e21_V_per_m2": 5.01, "asymmetry": 0.0, "isotope": "95Mo", "quadrupole_coupling_size_MHz": 2.67, "highest_NQR_line_MHz": 0.8}, "Mo2": {"Vzz_1e21_V_per_m2": 4.42, "asymmetry": 0.22, "isotope": "95Mo", "quadrupole_coupling_size_MHz": 2.35, "highest_NQR_line_MHz": 0.699}, "Ga1": {"Vzz_1e21_V_per_m2": 5.06, "asymmetry": 0.0, "Vzz_axis": "along c", "isotope": "69Ga", "quadrupole_coupling_size_MHz": 20.9, "highest_NQR_line_MHz": 10.5}, "Ga2": {"Vzz_1e21_V_per_m2": -13.5, "asymmetry": 0.4, "Vzz_axis": "towards a neighbouring Mo", "isotope": "69Ga", "quadrupole_coupling_size_MHz": 55.8, "highest_NQR_line_MHz": 28.7}, "Ga3": {"Vzz_1e21_V_per_m2": -17.0, "asymmetry": 0.17, "Vzz_axis": "towards a neighbouring Mo", "isotope": "69Ga", "quadrupole_coupling_size_MHz": 70.4, "highest_NQR_line_MHz": 35.4}, "Ga4": {"Vzz_1e21_V_per_m2": -17.0, "asymmetry": 0.25, "Vzz_axis": "towards a neighbouring Mo", "isotope": "69Ga", "quadrupole_coupling_size_MHz": 70.5, "highest_NQR_line_MHz": 35.6}, "Ga5": {"Vzz_1e21_V_per_m2": -13.7, "asymmetry": 0.22, "Vzz_axis": "towards a neighbouring Mo", "isotope": "69Ga", "quadrupole_coupling_size_MHz": 56.5, "highest_NQR_line_MHz": 28.5}, "Ga6": {"Vzz_1e21_V_per_m2": -13.6, "asymmetry": 0.19, "Vzz_axis": "at 67° to its shortest bond (to C)", "isotope": "69Ga", "quadrupole_coupling_size_MHz": 56.2, "highest_NQR_line_MHz": 28.3}, "Ga7": {"Vzz_1e21_V_per_m2": -15.1, "asymmetry": 0.25, "Vzz_axis": "towards a neighbouring Mo", "isotope": "69Ga", "quadrupole_coupling_size_MHz": 62.5, "highest_NQR_line_MHz": 31.6}, "Ga8": {"Vzz_1e21_V_per_m2": -9.67, "asymmetry": 0.05, "Vzz_axis": "at 18° to its shortest bond (to Mo)", "isotope": "69Ga", "quadrupole_coupling_size_MHz": 40.0, "highest_NQR_line_MHz": 20.0}, "C": {"Vzz_1e21_V_per_m2": 3.75, "asymmetry": 0.0}}}, "ground_state": {"method": "r²SCAN", "program": "dft", "energy_above_hull_meV_per_atom": 89, "magnetic_order": "none"}, "notes_on_the_results": {"notes": ["By Löwdin's projections, Ga3's p orbital along the axis of Vzz holds 0.82 electrons, and the two across it 0.55 each on average; Ga4's p orbital along the axis of Vzz holds 0.81 electrons, and the two across it 0.54 each on average; Ga7's p orbital along the axis of Vzz holds 0.82 electrons, and the two across it 0.60 each on average. These counts move charge from anions to cations, so they compare only between sites with like neighbours, and to about 0.03 electron. In our tests such counts followed large changes of a gradient, but not always those of about 10%.", "At Mo1, Mo2 and C, a coarser mesh of k-points may change the gradient by up to a quarter, or by 0.04 × 10²¹ V/m² where it is small."]}, "run_times": {"this_property": ["r²SCAN single point with electric field gradients, 2 runs (49 atoms): 49 s (81 k-points) and 2.2 min (128 k-points) on 16 vCPUs (Intel Xeon).", "r²SCAN single point (49 atoms, 128 k-points): 3.7 min on 16 vCPUs (Intel Xeon).", "Together these used 1.8 vCPU-hours."]}}